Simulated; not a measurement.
{"property": "how strain changes a point defect's energies", "host": "hcp Ru", "formula": "Ru", "defect": "P on a site of Ru", "symbol": "P_Ru", "method": "Plane-wave PAW DFT, in a supercell of 96 sites with 6×6×6 k-points, Methfessel–Paxton smearing of 0.2 eV and the defect's own symmetry, at 0 K and without vibrations, dispersion or spin–orbit coupling. It started on that site and was rattled and relaxed, and no other site was searched. PBEsol relaxed the atoms to 0.005 eV/Å without strain, and to 0.01 at each strain of the series. r²SCAN and RPBE each moved the atoms again, without strain. Each method has its own lattice and elastic constants, and its cutoff's middle is 390 eV in PBEsol, 450 eV in r²SCAN and 390 eV in RPBE. Each relaxed cell was searched for lower electronic states of that symmetry. A strained one starts from the unstrained structure and magnetic order, so another form may come lower under strain. Dipoles come from the stress less the perfect supercell's, averaged over the defect's own symmetry.", "known_error": "On about 4×4×4 k-points the main method (PBEsol, or RPBE in Fe, Co and Ni) missed 63 measured volumes of solutes and vacancies in elemental metals by just over 25% of their mean size on average, with every clear sign right, which narrowly fails a mark that was set beforehand. It was worst in iron and for both vacancies that were checked, whose contractions came out about twice the measured ones. No compound was checked. The series' departures from straight lines depend on the k-mesh, and are unsure.", "definitions": "Strain and stress are positive in tension. The conventional cell's a lies along x and its b in the plane of x and y, and tensors are listed as xx, yy, zz, yz, xz and xy. The elastic dipole is minus the formation energy's slope in the strain, with the atoms' chemical potentials fixed. The relaxation volume is that energy's slope in the pressure, where 1 Å³ is 6.24 meV/GPa. It's the crystal's change of volume at a fixed number of sites. An atom's listed neighbours are only its nearest, and may leave out bonds that are over about a tenth longer. Under biaxial strain the crystal is a film on the named plane with a free face, and under uniaxial stress a bar along the named direction with free sides, both by linear elasticity.", "notes": ["In this host the slopes under biaxial strain or uniaxial stress may depend on the k-mesh. In three of eight repeats on a finer k-mesh in non-cubic metals, a single defect's slope under biaxial strain or uniaxial stress moved by 12 to 17%, while its volume held."], "host_crystal": {"space_group": "P6_3/mmc", "a_b_c_Å": {"PBEsol": [2.691, 2.691, 4.247], "r²SCAN": [2.704, 2.704, 4.262], "RPBE": [2.734, 2.734, 4.312]}, "volume_per_atom_Å3": {"PBEsol": 13.32, "r²SCAN": 13.49, "RPBE": 13.96}, "bulk_modulus_GPa": {"PBEsol": 347, "r²SCAN": 338, "RPBE": 296}, "elastic_constants_in_PBEsol_GPa": {"C11": 630, "C12": 203, "C13": 189, "C33": 711, "C44": 209, "C66": 214}}, "structure_in_PBEsol": {"point_group_within_0.04_Å": "-6m2", "in_words": "One P has 12 Ru at 2.62 to 2.71 Å, and lies on a site of Ru, which in the perfect crystal has 12 neighbours at a mean 2.66 Å.", "nearest_atoms_Å": ["P 0.00 0.00 0.00", "Ru 1.34 -0.77 2.12", "Ru 1.34 -0.77 -2.12", "Ru 0.00 1.54 2.12", "Ru -1.34 -0.77 2.12", "Ru 0.00 1.54 -2.12", "Ru -1.34 -0.77 -2.12", "Ru -1.36 2.34 0.00", "Ru -2.71 0.01 0.00", "Ru 1.34 -2.35 0.00", "Ru 2.71 0.01 0.00", "Ru -1.34 -2.35 0.00", "Ru 1.36 2.34 0.00"]}, "Bader_charges_and_volumes_in_PBEsol": "P -0.24 e and 13.0 Å³", "elastic_dipole_eV": {"PBEsol": [-3.2, -3.2, -2.9, 0.0, 0.0, 0.0], "r²SCAN": [-3.0, -3.0, -2.7, 0.0, 0.0, 0.0], "RPBE": [-2.7, -2.7, -2.7, 0.0, 0.0, 0.0]}, "relaxation_volume_Å3": {"PBEsol": -1.4, "r²SCAN": -1.4, "RPBE": -1.5}, "slopes_of_the_formation_energy": {"meV_per_%_of_biaxial_strain": {"(0 0 1)": {"PBEsol": 48, "r²SCAN": 46, "RPBE": 41}}, "meV_per_%_of_strain_under_uniaxial_stress": {"[1 0 0]": {"PBEsol": 18, "r²SCAN": 17, "RPBE": 15}}}, "agreement_of_the_methods": "Each of the defect's volumes and slopes has 3 methods. Of the 3 that aren't close to zero, they agree on every sign, and their range is a median 15% of the largest size.", "series_in_PBEsol": {"hydrostatic_pressure": {"volume_change_%": [-1.5, 0.0, 1.5], "pressure_GPa": [5.41, 0.0, -5.01], "defect": {"change_in_formation_energy_meV": [-50, 0, 43], "mean_distance_from_P_to_its_12_nearest_Ru_Å": [2.648, 2.663, 2.679]}}, "biaxial_strain_on_(0 0 1)": {"strain_%": [-2.0, -1.0, 0.0, 1.0, 2.0], "stress_GPa": [-16.55, -7.79, 0.0, 6.87, 12.88], "volume_change_per_unit_strain": 1.47, "defect": {"change_in_formation_energy_meV": [-149, -62, 0, 33, 34], "mean_distance_from_P_to_its_12_nearest_Ru_Å": [2.635, 2.649, 2.663, 2.678, 2.693]}}, "uniaxial_stress_along_[1 0 0]": {"strain_%": [-1.0, 0.0, 1.0], "stress_GPa": [-5.65, 0.0, 5.15], "volume_change_per_unit_strain": 0.54, "defect": {"change_in_formation_energy_meV": [-25, 0, 11], "mean_distance_from_P_to_its_12_nearest_Ru_Å": [2.658, 2.663, 2.669]}}}, "run_times": ["PBEsol relaxation, in the DFT code (96 atoms): 41 s on 32 vCPUs (AMD EPYC).", "PBEsol relaxation and search for lower states of the perfect supercell, in the DFT code (96 atoms): 78 s on 32 vCPUs (AMD EPYC).", "PBEsol relaxation and search for lower states, in the DFT code (96 atoms): 421 s on 32 vCPUs (AMD EPYC).", "PBEsol relaxations and searches for lower states under strain of the perfect supercell, in the DFT code, 3 runs (96 atoms): 152 to 347 s each on 32 vCPUs (AMD EPYC).", "PBEsol relaxations and searches for lower states under strain, in the DFT code, 3 runs (96 atoms): 775 to 1,273 s each on 32 vCPUs (AMD EPYC).", "r²SCAN relaxation and search for lower states of the perfect supercell, in the DFT code (96 atoms): 107 s on 32 vCPUs (AMD EPYC).", "r²SCAN relaxation and search for lower states, in the DFT code (96 atoms): 644 s on 32 vCPUs (AMD EPYC).", "RPBE relaxation and search for lower states of the perfect supercell, in the DFT code (96 atoms): 71 s on 32 vCPUs (AMD EPYC).", "RPBE relaxation and search for lower states, in the DFT code (96 atoms): 338 s on 32 vCPUs (AMD EPYC)."]}